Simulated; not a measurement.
{"formula": "Zn2CoO4", "space_group": "P4_122", "property": "lattice thermal conductivity", "of": {"temperature_K": 600}, "method": {"name": "the phonons' Boltzmann equation with three-phonon, four-phonon and isotope scattering but none by spins, and wave-like tunnelling between branches, on forces from r²SCAN+U", "program": "The DFT code, phono3py 4.13 and FourPhonon 1.3, with our own scripts for the force constants", "known_error": "In our test of r²SCAN near 300 K on 44 crystals that are bonded in three dimensions, it lay typically 13% above single crystals' measured values and 50% above polycrystals', and one in ten was off by a factor of 2. None of those was a metal or a magnet, or held hydrogen."}, "notes": ["The crystal is taken as perfectly ordered, and any mixing of its elements on one kind of site, as in a solid solution, would usually lower the conductivity, and greatly if their masses differ widely.", "The conductivity is a mean over directions, for the perfect lattice as it is at 0 K, whether or not that survives to this temperature.", "The force constants were fitted to the forces in 50 randomly displaced supercells, with Born charges found by perturbation theory with PBEsol+U, on the crystal as relaxed in that, with a U of 3.32 eV on Co.", "The forces are those of the antiferromagnetic state that was calculated, at 0 K. Heat that the spins carry is left out, and so is their scattering of phonons. That scattering would lower the lattice's part, above all where the spins are disordered. In our test at 300 K, MnF₂, MnO and MnTe, and NiO and Fe₂O₃ with a U, came out at 0.7 to 1.4 times their measured conductivities, but Cr₂O₃ at 3.4 times.", "The strongest bonds set the cubic forces' share, which says little of a loosely held atom.", "The carriers' medians are weighted by the heat that each mode carries, and that of the free path needn't be the product of the other two. These medians follow whichever modes still carry the heat, so more scattering can raise them.", "Branches are counted from the lowest at each wavevector.", "The phonons' mesh has 245 wavevectors, and a listed mode's share of the heat is that of all its equivalent wavevectors together. The modes nearest Γ also stand for the longer waves that the mesh misses, so their shares, and those of the lowest frequencies, depend on the mesh.", "Tunnelling between branches is in the conductivity, and is left out of the shares of the heat and of the medians.", "An element's sites are numbered in the order in which the structure lists them.", "The heat capacity and the diffusivity too are the vibrations' alone.", "Wavevectors q are in the reciprocal axes of the conventional cell.", "The remaining notes are on the crystal's structure and ground state.", "In our tests on oxides, the gap in r²SCAN with a U missed measured ones by 0.5 eV on average, and was about as often too wide as too narrow.", "r²SCAN+U can choose the wrong magnetic order, or give one to a crystal that really has none."], "values": {"conductivity_W_per_m_K": 5.8, "conductivity_by_axis_W_per_m_K": {"a": 5.6, "b": 5.6, "c": 6.2}, "isotopically_pure_conductivity_W_per_m_K": 5.9, "conductivity_in_100_nm_grains_W_per_m_K": 3.6, "conductivity_by_axis_within_one_100_nm_grain_W_per_m_K": {"a": 3.5, "b": 3.5, "c": 3.8}, "frequency_below_which_heat_is_carried_in_100_nm_grains_cm-1": {"50%": 68, "90%": 150}, "percent_of_heat_by_the_lowest_three_branches_in_100_nm_grains": 81, "lattice_thermal_diffusivity_mm2_per_s": 1.5, "isochoric_heat_capacity_MJ_per_m3_K": 3.81, "heat_carriers": {"median_free_path_nm": 68, "median_speed_km_per_s": 3.4, "median_lifetime_ps": 15, "percent_of_heat_capacity_that_carries_half_the_heat": 0.27}, "frequency_below_which_heat_is_carried_cm-1": {"50%": 56, "90%": 100}, "percent_of_heat_by_frequency_cm-1": {"0 to 40": 27, "40 to 60": 29, "60 to 80": 23, "80 to 100": 11, "100 to 120": 3, "120 to 140": 1, "140 to 160": 1, "160 to 180": 1, "over 180": 5}, "percent_of_heat_by_branch": {"1": 28, "2": 33, "3": 27, "4": 2, "5": 2, "6": 0, "7 to 84": 7}, "modes_that_carry_the_most_heat": [{"branch": 2, "at": "q = (1/7, 0, 0)", "equivalent_wavevectors": 4, "frequency_cm-1": 30, "speed_km_per_s": 3.6, "lifetime_ps": 70, "percent_of_heat": 7.9}, {"branch": 3, "at": "q = (1/7, 0, 0)", "equivalent_wavevectors": 4, "frequency_cm-1": 56, "speed_km_per_s": 6.7, "lifetime_ps": 19, "percent_of_heat": 7.5}, {"branch": 3, "at": "q = (1/7, 0, 1/5)", "equivalent_wavevectors": 8, "frequency_cm-1": 79, "speed_km_per_s": 6.5, "lifetime_ps": 11, "percent_of_heat": 6.7}, {"branch": 2, "at": "q = (1/7, 0, 1/5)", "equivalent_wavevectors": 8, "frequency_cm-1": 38, "speed_km_per_s": 3.3, "lifetime_ps": 30, "percent_of_heat": 4.6}, {"branch": 3, "at": "q = (0, 0, 1/5)", "equivalent_wavevectors": 2, "frequency_cm-1": 52, "speed_km_per_s": 6.2, "lifetime_ps": 26, "percent_of_heat": 4.3}, {"branch": 1, "at": "q = (0, 0, 1/5)", "equivalent_wavevectors": 2, "frequency_cm-1": 27, "speed_km_per_s": 3.8, "lifetime_ps": 66, "percent_of_heat": 4.0}, {"branch": 1, "at": "q = (1/7, 0, 0)", "equivalent_wavevectors": 4, "frequency_cm-1": 23, "speed_km_per_s": 3.0, "lifetime_ps": 50, "percent_of_heat": 3.8}, {"branch": 1, "at": "q = (1/7, 0, 1/5)", "equivalent_wavevectors": 8, "frequency_cm-1": 35, "speed_km_per_s": 3.0, "lifetime_ps": 26, "percent_of_heat": 3.4}], "heat_capacity_weighted_anharmonic_linewidth_percent_of_frequency": 3.7, "cubic_forces_at_classical_thermal_displacements_percent_of_harmonic": 23, "four_phonon_percent_of_heat_carrying_phonons_scattering": 10, "tunnelling_percent_of_conductivity": 12}, "structure": {"cell": {"a": 5.862, "c": 8.211}, "sites": [["Zn", "4a", 0, 0.25, 0], ["Zn", "4c", 0.2505, 0.2505, 0.375], ["Co", "4b", 0.5, 0.2574, 0], ["O", "8d", 0.033, 0.2735, 0.7498], ["O", "8d", 0.2718, 0.4824, 0.9813]], "relaxed_in": "r²SCAN+U (U = 2.3 eV on Co)", "starting_structure": "a calculated one from the Alexandria database"}, "ground_state": {"method": "r²SCAN+U", "program": "dft", "energy_above_hull_meV_per_atom": 79, "magnetic_order": "antiferromagnetic"}, "notes_on_the_results": {"notes": ["The conductivity would be 10% higher without four-phonon scattering, and unchanged in the relaxation-time approximation.", "Our own correction for the longest sound waves, which phono3py's mesh samples poorly, gives 20% of the conductivity.", "The grains' walls are taken to scatter every phonon. The conductivity in grains includes 0.68 W/(m K) of tunnelling, which was calculated again with the walls' scattering added to the modes' widths. The values by axis within one grain include tunnelling.", "Tunnelling isn't calculated again for the mean values without four-phonon scattering and with one isotope of each element, but is held at 0.68 W/(m K).", "By the fitted force constants, the lowest optical mode at Γ is 105 cm⁻¹, moving the atoms mostly perpendicular to c, with 92% of its kinetic energy on Zn (66% on Zn1 and 26% on Zn2); and the lowest mode of the waves that double the cell, at Z, is 71 cm⁻¹, moving the atoms mostly perpendicular to c, with 59% of its kinetic energy on Zn (31% on Zn1 and 28% on Zn2), 22% on O (11% on O2 and 11% on O1) and 19% on Co. A mode can be low because its atoms are heavy, so these shares needn't show which atom is held most loosely.", "A separate calculation of its harmonic spectrum, by frozen waves, found no imaginary mode at its own wavevectors."]}, "run_times": {"this_property": ["Drawing of randomly displaced supercells: 2 s on 4 vCPUs (AMD EPYC).", "r²SCAN+U single point, 54 runs (spin-polarised): from 53 s (84 atoms, 2×2×2 k-mesh) to 9.8 min (140 atoms, 6 k-points) on 16 vCPUs, summing to 3.2 h.", "PBEsol+U single point, 2 runs (28 atoms, 36 k-points, spin-polarised): 34 to 44 s each on 4 vCPUs (AMD EPYC).", "PBEsol+U single point, 2 runs (28 atoms, spin-polarised): 28 s (150 k-points) and 49 s (256 k-points) on 16 vCPUs (AMD EPYC).", "PBEsol+U search for the lowest filling of the orbitals (28 atoms, 8 k-points, spin-polarised, light settings): 1.8 min on 4 vCPUs (AMD EPYC).", "PBEsol+U relaxation (28 atoms, 64 k-points, spin-polarised, 5 steps): 40 s on 16 vCPUs (AMD EPYC).", "PBEsol+U single point with band energies, 2 runs (28 atoms, 150 k-points, spin-polarised): 29 s (bands at 11 k-points) and 52 s (bands at 108 k-points) on 16 vCPUs (AMD EPYC).", "PBEsol+U DFPT permittivity and Born charges with their ground state (28 atoms, 150 k-points, further k-points of its own for the field's response, spin-polarised): 12 min on 16 vCPUs (AMD EPYC).", "phono3py and FourPhonon, phonon Boltzmann transport with three-phonon scattering and randomly sampled four-phonon processes, after a fit of force constants to given forces (28 atoms, 245 three-phonon q-points): 5.2 min on 16 vCPUs (AMD EPYC).", "Together these used 56 vCPU-hours."]}}